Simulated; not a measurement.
{"formula": "BaTh(PO4)2", "space_group": "C2/c", "property": "band gap", "method": {"name": "HSE06, without phonons or spin–orbit coupling, but for the values that name the coupling", "program": "dft"}, "notes": ["The change that spin–orbit coupling makes to the gap is from HSE06 made self-consistent with it.", "Coordinates of k are in the reciprocal axes of the conventional cell."], "structure": {"cell": {"a": 12.769, "b": 5.453, "c": 9.544, "beta": 101.76}, "sites": [["Ba", "4c", 0.25, 0.25, 0], ["Th", "4e", 0, 0.1774, 0.25], ["P", "8f", 0.0919, 0.2654, 0.6089], ["O", "8f", 0.0267, 0.1905, 0.9116], ["O", "8f", 0.1112, 0.4819, 0.1801], ["O", "8f", 0.1274, 0.2775, 0.4641], ["O", "8f", 0.1537, 0.0603, 0.7034]], "relaxed_in": "r²SCAN", "starting_structure": "a calculated one from the Materials Project"}, "values": {"band_gap_eV": 7.5, "gap_type": "direct", "valence_top_at": "zone-boundary point k = (1, 0, 0)", "conduction_bottom_at": "zone-boundary point k = (1, 0, 0)", "least_direct_gap_eV": 7.5, "band_gap_with_spin_orbit_eV": 7.46, "least_direct_gap_with_spin_orbit_eV": 7.46}, "ground_state": {"method": "r²SCAN", "program": "dft", "energy_above_hull_meV_per_atom": 0, "band_gap_eV": 5.83, "band_gap_with_spin_orbit_eV": 5.73, "magnetic_order": "none"}, "notes_on_the_results": {"notes": ["The conduction bands are as low at the zone-boundary point k = (0.5, 0.5, −0.5), to within 0.01 eV."], "on_the_method": {"known_error": "In our tests on 19 crystals other than halides to which it gave over 6 eV, HSE06 missed the measured gap, mostly an edge of absorption, by 0.65 eV on average, and was usually too narrow."}}, "run_times": {"this_property": ["HSE06 single point with band energies, 2 runs (24 atoms): 19 s (15 k-points, bands at 2 k-points) and 30 s (24 k-points, bands at 3 k-points) on 16 vCPUs (AMD EPYC).", "HSE06+SOC single point with band energies (24 atoms, 15 k-points, bands at 2 k-points): 85 s on 32 vCPUs (AMD EPYC).", "Together these used 58 vCPU-minutes."]}}